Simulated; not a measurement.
{"formula": "Ba2SbO5", "space_group": "Pnma", "property": "Bader charges", "method": {"name": "r²SCAN, with Bader's analysis of the density", "program": "our DFT code", "known_error": "In our tests on over 100 crystals, our DFT code's and VASP's mean charges of an element differed by 0.01 e in the median, and by about 0.3 e at most, in perchlorates, where our DFT code's match a calculation with all the electrons."}, "notes": ["Sites are numbered by element in the order of the structure's list, and are given only where an element's atoms differ by 0.05 e or more.", "A Bader charge is not an oxidation state: in a salt it's usually smaller, and in an alloy it also counts how the atoms share the space.", "Our own script averages the atoms' charges, and gives any maximum of the density on a bond between two like atoms of a non-metal or metalloid to those atoms.", "Electrons between the atoms, as in an electride, count as an atom's unless the density has a maximum there.", "The values leave out spin–orbit coupling.", "The remaining notes are on the crystal's structure and ground state.", "r²SCAN can give a metal moments that are too large, or that the real one lacks, and can choose the wrong order."], "caution": "The crystal's structure or ground state is in some doubt; see the notes after the results.", "structure": {"cell": {"a": 7.533, "b": 5.766, "c": 11.638}, "sites": [["Ba", "4c", 0.015, 0.25, 0.2213], ["Ba", "4c", 0.3399, 0.25, 0.9174], ["Sb", "4c", 0.3322, 0.25, 0.5617], ["O", "4a", 0, 0, 0], ["O", "4c", 0.2165, 0.25, 0.4106], ["O", "4c", 0.4773, 0.25, 0.6997], ["O", "8d", 0.175, 0.0032, 0.62]], "relaxed_in": "r²SCAN", "starting_structure": "a calculated one from the Alexandria database"}, "values": {"mean_charges_e": {"Ba": 1.61, "Sb": 3.02, "O": -1.25}, "charges_of_unlike_sites_e": {"O1": -1.32, "O2": -1.33, "O3": -1.21, "O4": -1.19}, "mean_basin_volumes_Å3": {"Ba": 23.0, "Sb": 8.9, "O": 14.3}}, "ground_state": {"method": "r²SCAN", "program": "our DFT code", "energy_above_hull_meV_per_atom": 104, "magnetic_order": "ferromagnetic"}, "notes_on_the_results": {"notes": ["The remaining notes are on the crystal's structure and ground state.", "The ground state's Fermi level lies about 0.5 eV below a gap of about 3.4 eV, with 4 holes between them for every 32 atoms. The crystal's carriers and moments are those of holes in its anions' p bands. A functional without exact exchange spreads such holes too far, and so can a hybrid on the same symmetric structure. A real crystal would probably trap them, on single anions or in bonds between two, and not be a magnetic metal."]}, "run_times": {"this_property": ["Our DFT code, r²SCAN single point with Bader charges (32 atoms, 180 k-points, spin-polarised): 1.9 min on 16 vCPUs (AMD EPYC)."]}}